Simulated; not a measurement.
{"formula": "LiCaGaN2", "space_group": "P2_1/c", "property": "band gap", "method": {"name": "HSE06, without phonons or spin–orbit coupling, but for the values that name the coupling", "program": "dft", "known_error": "In our tests on 150 semiconductors to which it gave 1 to 4 eV, HSE06 missed the measured gap by 0.3 eV on average, and was up to about 1 eV too narrow in ionic ones."}, "values": {"band_gap_eV": 3.5, "gap_type": "direct", "valence_top_at": "Γ", "conduction_bottom_at": "Γ", "least_direct_gap_eV": 3.5, "band_gap_with_spin_orbit_eV": 3.5}, "structure": {"cell": {"a": 5.77, "b": 6.909, "c": 5.876, "beta": 90.04}, "sites": [["Li", "4e", 0.1317, 0.105, 0.0895], ["Ca", "4e", 0.4778, 0.1269, 0.7573], ["Ga", "4e", 0.1237, 0.6402, 0.0786], ["N", "4e", 0.2209, 0.1111, 0.4299], ["N", "4e", 0.2392, 0.638, 0.402]], "relaxed_in": "r²SCAN", "starting_structure": "a calculated one from the Materials Project"}, "ground_state": {"method": "r²SCAN", "program": "dft", "energy_above_hull_meV_per_atom": 0, "band_gap_eV": 2.8, "magnetic_order": "none"}, "notes_on_the_results": {"notes": ["Spin–orbit coupling doesn't change the gap in r²SCAN on this structure, and so is taken not to change HSE06's."]}, "run_times": {"this_property": ["HSE06 single point with band energies (20 atoms, 48 k-points, bands at 1 k-point): 29 s on 16 vCPUs (Intel Xeon).", "r²SCAN+SOC single point with band energies (20 atoms, 36 k-points, with a search for the band edges over many further k-points): 12 s on 16 vCPUs (AMD EPYC).", "Together these used 11 vCPU-minutes.", "Of these, the runs added for a study of the band edges with spin–orbit coupling (methods run: r²SCAN+SOC) used 3.2 vCPU-minutes.", "A calculation may also rest on runs that weren't added for it."]}}